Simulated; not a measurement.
{"material": "amorphous Ge₃₇As₃₀S₃₃", "nominal_atomic_percent": {"As": 30.0, "Ge": 37.0, "S": 33.0}, "how_its_cells_were_made": "A learned potential (a NEP) cooled 6 melts of about 100 atoms (starting temperature 1200 K) at 0.7 K/ps, under 0.3 GPa, and another, PET-MAD, annealed them. VASP, in r²SCAN+rVV10 without spin, then relaxed each glass's atoms and volume at 0 K. The melts were cooled under a load, which was chosen to bring six trial glasses near their measured densities. So fast a quench leaves more disorder than a real glass has, and the composition may really crystallise or unmix.", "cell": "Number 3 of 6. One cell's values scatter about the glass's.", "atoms_in_the_cell": {"As": 30, "Ge": 37, "S": 33}, "structure": {"method": "A learned potential's quench, last relaxed in r²SCAN+rVV10 by our DFT code.", "cubic_cell_side_angstrom": 13.446, "positions_angstrom": {"As": [[2.61, 7.18, 9.09], [0.45, 10.66, 10.36], [0.54, 5.4, 1.52], [4.69, 9.16, 2.8], [11.72, 7.26, 9.1], [2.93, 2.72, 3.35], [4.95, 11.26, 4.13], [12.58, 3.21, 4.27], [10.05, 7.06, 1.03], [10.05, 1.38, 11.27], [5.23, 12.55, 1.99], [7.96, 5.92, 1.69], [1.2, 4.52, 3.8], [7.41, 9.37, 0.32], [10.69, 7.68, 4.98], [2.73, 12.86, 1.83], [12.07, 0.63, 6.97], [11.75, 11.49, 9.43], [3.59, 10.69, 7.59], [5.18, 10.42, 0.72], [0.82, 3.46, 7.36], [1.67, 10.9, 0.72], [4.77, 7.89, 10.02], [0.49, 1.66, 5.63], [12.48, 1.36, 10.67], [2.5, 11.8, 4.12], [11.5, 5.27, 1.92], [5.4, 9.05, 7.95], [8.12, 9.91, 2.62], [2.24, 9.69, 2.8]], "Ge": [[3.26, 10.1, 12.37], [11.49, 11.91, 1.63], [4.7, 5.44, 9.01], [1.95, 6.14, 11.29], [6.61, 3.65, 6.25], [0.77, 3.08, 0.57], [12.97, 3.39, 11.95], [12.94, 8.51, 10.92], [6.87, 1.5, 10.24], [9.04, 12.12, 2.07], [13.11, 8.08, 5.65], [10.31, 8.71, 2.78], [9.52, 3.52, 10.23], [8.29, 11.18, 12.31], [8.54, 3.61, 2.89], [10.03, 9.68, 6.1], [1.54, 7.49, 3.99], [3.6, 12.48, 9.22], [11.05, 4.04, 13.3], [7.83, 11.87, 7.05], [7.21, 10.43, 8.99], [12.32, 2.51, 8.52], [3.17, 3.29, 0.99], [6.45, 2.51, 12.77], [6.79, 6.66, 12.9], [7.1, 6.81, 3.96], [2.31, 0.93, 12.13], [9.42, 12.95, 5.48], [5.34, 0.62, 8.44], [2.31, 2.02, 8.56], [3.75, 5.25, 12.93], [5.13, 3.64, 4.1], [12.6, 1.95, 2.09], [1.59, 9.53, 8.43], [10.72, 9.45, 8.46], [10.7, 10.98, 11.61], [3.76, 5.81, 5.71]], "S": [[8.76, 8.95, 9.56], [4.13, 2.13, 7.28], [8.83, 0.3, 9.68], [7.49, 3.53, 9.32], [6.04, 13.1, 6.52], [3.56, 12.39, 11.5], [0.08, 10.03, 6.77], [6.55, 11.41, 10.9], [11.0, 11.45, 5.05], [4.9, 5.86, 3.55], [8.16, 4.85, 4.94], [7.82, 9.91, 5.84], [3.16, 2.43, 10.56], [12.88, 13.25, 2.76], [9.39, 4.9, 12.04], [8.29, 0.09, 3.62], [11.94, 12.33, 12.92], [4.28, 1.59, 13.44], [10.79, 4.14, 8.5], [5.83, 5.86, 6.98], [10.7, 1.99, 0.85], [8.15, 13.0, 0.19], [3.12, 8.07, 5.58], [4.59, 7.13, 0.3], [10.25, 1.49, 6.0], [1.6, 13.33, 8.59], [11.09, 8.85, 12.14], [12.18, 9.84, 2.17], [5.59, 4.53, 11.85], [6.39, 2.74, 2.48], [0.36, 4.8, 10.43], [0.77, 7.59, 12.54], [13.11, 6.63, 7.42]]}}, "density": {"method": "The volume that VASP's r²SCAN+rVV10 gave after the learned potential's quench.", "known_error": "It was about 4% under the measured density in 32 chalcogenide glasses and films.", "g_per_cm3": 4.09}, "thermal_conductivity": {"method": "Calculated by the harmonic theory of Allen and Feldman, in r²SCAN+rVV10 without spin, by our plane-wave PAW DFT code. That relaxed the cell's atoms again at its volume, to 0.003 eV/Å, and found its force constants by perturbation theory, at 300 eV and Γ. They were interpolated to 4×4×4 wavevectors, with the long-ranged forces of the Born charges. A mode's diffusivity sums its couplings to the others by the heat flux, and we gave that sum's delta function a Gaussian's standard deviation of 0.55 meV, which is four spacings of the lower half of the modes. The modes have Bose–Einstein statistics, and the structure is frozen at every temperature. Anharmonicity, the long free paths of sound waves, any electrons' heat and a film's interfaces are left out.", "known_error": "It usually reads low, and it failed its check on changes. For about 35 chalcogenide glasses and films at room temperature, it gave a median of about 0.75 of the measured value, and 0.6 to 1.15 for eight in ten. Most bulk selenides read about 0.7, as did Ge₂Sb₂Te₅, the best-measured film, while one laboratory's films and two Te-rich glasses mostly read high. It followed the changes among bulk Ge–Ga–Se glasses, but among like tellurides it did worse than assuming none. Other temperatures are unchecked, and many such glasses soften or crystallise below 600 K.", "at_300_k_w_per_m_k": 0.216, "along_x_y_and_z_at_300_k_w_per_m_k": [0.236, 0.171, 0.242], "by_temperature_w_per_m_k": {"100 K": 0.183, "150 K": 0.201, "200 K": 0.209, "250 K": 0.214, "300 K": 0.216, "400 K": 0.219, "500 K": 0.22, "600 K": 0.221}}, "dielectric_response": {"method": "Perturbation theory in r²SCAN+rVV10 by our DFT code, on one shifted k-point, with the ions' part from the harmonic modes at Γ. One soft mode can dominate that part in a cell.", "known_error": "These weren't checked against measurements, and defect levels in a quenched cell's gap can inflate them. In 99 chalcogenide cells the electronic constant was a median 6% above that of a method in VASP, and the static one 9%. In this cell, the program warned that the k-points may be too few for this response.", "electronic_dielectric_constant": 10.4, "static_dielectric_constant": 14.3, "mean_born_charges_e": {"As": -0.18, "Ge": 1.96, "S": -2.04}}, "run_times": ["r²SCAN+rVV10 relaxation, perturbation theory with a field and Allen–Feldman sums in our DFT code (100 atoms): 591 s on 16 vCPUs (AMD EPYC)."]}